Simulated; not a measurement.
{"formula": "Ag2CdGeTe2Se2", "space_group": "C2", "property": "band gap under pressure", "method": {"name": "r²SCAN+rVV10, from cells of slightly less and more volume with the shape and atoms relaxed, at 0 K", "program": "dft", "known_error": "In our tests of r²SCAN on nine mostly stiff crystals without moments, the gap's dE/d ln V was on average 1.0 eV from the measured one and its dE/dP 7 meV per GPa, though a soft crystal's error per GPa can be many times that."}, "notes": ["The remaining notes are on the crystal's structure and ground state.", "The ground state's two gaps alone don't show whether spin–orbit coupling has inverted the bands.", "r²SCAN+rVV10 puts Cu's and Ag's filled d levels too high, so such a compound's gap is typically 0.6 to 1.1 eV too narrow, and can close.", "With spin–orbit coupling a gap in r²SCAN+rVV10 is usually too narrow, unless the bands are inverted, so it needn't be nearer the real one than the gap without."], "caution": "Some of these results are doubtful; see the notes after them.", "values": {"gap_slope_with_pressure_meV_per_GPa": null, "gap_slope_with_log_volume_eV": null, "least_direct_gap_slope_with_log_volume_eV": null, "hydrostatic_bulk_modulus_GPa": 42.5}, "structure": {"cell": {"a": 13.625, "b": 6.096, "c": 6.067, "beta": 115.02}, "sites": [["Ag", "4c", 0.2481, 0, 0.2837], ["Cd", "2a", 0, 0.5347, 0], ["Ge", "2b", 0, 0.0522, 0.5], ["Te", "4c", 0.1307, 0.7986, 0.8459], ["Se", "4c", 0.114, 0.2608, 0.3693]], "relaxed_in": "r²SCAN+rVV10", "starting_structure": "a calculated one from the Open Quantum Materials Database"}, "ground_state": {"method": "r²SCAN+rVV10", "program": "dft", "energy_above_hull_meV_per_atom": 34, "band_gap_eV": 0.33, "band_gap_with_spin_orbit_eV": 0.22, "magnetic_order": "none"}, "notes_on_the_results": {"notes": ["With 1% less and more volume (steps of 0.01 in ln V), and the shape and atoms relaxed, the pressure changes by +0.42 and −0.43 GPa, which is a bulk modulus of 42.5 GPa. Each 1% of volume changes a by 0.46%, b by 0.31% and c by 0.30%, and the angles too.", "The r²SCAN+rVV10 gap changes by +51 meV when squeezed and by −43 meV when stretched. Those make no single slope. The squeezed side alone gives a dE/d ln V of −5.14 eV and the stretched side −4.29, and neither counts as a result.", "The least direct gap changes by +51 meV when squeezed and by −43 meV when stretched. Those make no single slope. The squeezed side alone gives a dE/d ln V of −5.14 eV and the stretched side −4.29, and neither counts as a result.", "Spin–orbit coupling may invert the bands, and these values, which leave it out, could then be far off."]}, "run_times": {"this_property": ["r²SCAN+rVV10 relaxation in a fixed cell, 9 runs (8 atoms, 180 k-points): from 10 s (1 step) to 43 s (6 steps) on 16 vCPUs (AMD EPYC), summing to 3.7 min.", "r²SCAN+rVV10 single point with band energies, 3 runs (8 atoms, 96 k-points, bands at 58 k-points): 9 to 14 s each on 16 vCPUs (AMD EPYC), summing to 32 s.", "Together these used 68 vCPU-minutes."]}}